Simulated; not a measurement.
{"formula": "C4H18Cl3GdN6O8", "space_group": "C2/c", "property": "refractive index and optical absorption", "method": {"name": "r²SCAN+rVV10 by independent particles, moved to HSE06's gap, without excitons, local fields, phonons or spin–orbit coupling", "program": "dft", "known_error": "We have no test on magnets, and in our tests on 54 other crystals with direct gaps over 1.2 eV, it missed the refractive index measured below the gap by 3% on average."}, "notes": ["The onsets rest on HSE06's gap, which is too narrow in such crystals, and leave out excitons, which lower a real edge and so take back much of that error, or reverse it. In our two tests, that gap lay 0.3 and 0.4 eV above the measured edge of absorption.", "Coordinates of k are in the reciprocal axes of the conventional cell.", "The remaining notes are on the crystal's structure and ground state.", "In a crystal of molecules, the gap in r²SCAN+rVV10 was typically 35 to 45% narrower than by G₀W₀ in our tests.", "r²SCAN+rVV10 can choose the wrong magnetic order, or give one to a crystal that really has none."], "caution": "The crystal's structure or ground state is in some doubt; see the notes after the results.", "values": {"refractive_index_at_long_wavelengths": 1.61, "electronic_permittivity": 2.59, "refractive_index_at_589_nm": 1.63, "refractive_index_at_589_nm_by_polarisation": {"along b": 1.57, "at 4° from c": 1.64, "nearly perpendicular to the bc plane": 1.68}, "birefringence_at_long_wavelengths": 0.102, "birefringence_at_589_nm": 0.109, "abbe_number": 52, "onset_of_direct_absorption_at_1_per_μm_eV": 6.23, "onset_above_band_gap_eV": 0.01, "onset_of_direct_absorption_at_10_per_μm_eV": 6.75, "direct_absorption_at_589_nm_per_μm": 0, "efficiency_of_an_ideal_solar_cell_0.5_μm_thick_by_direct_absorption_percent": 0.0}, "structure": {"cell": {"a": 7.648, "b": 12.618, "c": 17.46, "beta": 101.63}, "sites": [["Gd", "4e", 0, 0.1142, 0.25], ["C", "8f", 0.0105, 0.0466, 0.9054], ["C", "8f", 0.2049, 0.4942, 0.3391], ["O", "8f", 0.0828, 0.0199, 0.3692], ["O", "8f", 0.1203, 0.2415, 0.1724], ["O", "8f", 0.2435, 0.2017, 0.3353], ["O", "8f", 0.2461, 0.4688, 0.7785], ["N", "8f", 0.0399, 0.4986, 0.3513], ["N", "8f", 0.1043, 0.1115, 0.9585], ["N", "8f", 0.1723, 0.0551, 0.6034], ["H", "8f", 0.0105, 0.4681, 0.401], ["H", "8f", 0.0605, 0.4754, 0.6921], ["H", "8f", 0.047, 0.1754, 0.9792], ["H", "8f", 0.0579, 0.2734, 0.1236], ["H", "8f", 0.1614, 0.263, 0.6854], ["H", "8f", 0.2235, 0.0984, 0.5636], ["H", "8f", 0.2396, 0.11, 0.9669], ["H", "8f", 0.2422, 0.2692, 0.1846], ["H", "8f", 0.2034, 0.3227, 0.6121], ["Cl", "4e", 0, 0.8133, 0.25], ["Cl", "8f", 0.0443, 0.3397, 0.4934]], "relaxed_in": "r²SCAN+rVV10", "starting_structure": "a measured one from the Crystallography Open Database"}, "ground_state": {"method": "r²SCAN+rVV10", "program": "dft", "energy_above_hull_meV_per_atom": 38, "magnetic_order": "ferromagnetic", "kind_of_order_is_decided_in_this_method": false}, "notes_on_the_results": {"notes": ["Every transition is moved up by 1.38 eV, which makes the least direct gap 6.23 eV, as in HSE06. That is also its band gap, to within 0.02 eV.", "The transition across r²SCAN+rVV10's least direct gap, at the zone-boundary point k = (0.5, 0.5, 0), is weak: its Kane energy 2|p|²/m is 0.06 eV, as a mean over polarisations. That is summed over the 2 transitions within about 0.03 eV of the lowest. The first transition at that point whose mean Kane energy is 1 eV or more lies 0.68 eV higher.", "The polarisations' onsets lie close together: their spread, from where one reaches 1 per μm to where all do, is 0.06 eV.", "Up to 13 eV, the mean ε₂, smoothed by 0.1 eV, has peaks of 2.4 at 7.1 eV and 2.5 at 12.4 eV.", "In a magnet one shift for all transitions is crude, and those within an ion's own shell, which colour many such crystals, are missing. Local fields, which are strong in a molecule or a molecular ion, would lower the index most along its bonds, and can halve the birefringence, though they hardly changed a carbonate's. r²SCAN+rVV10 misplaces the f levels of Gd, so the transitions from or to them are unreliable.", "The remaining notes are on the crystal's structure and ground state.", "The magnetic order is undecided, since the lowest states are too close to rank with confidence. The spins lie 7.4 Å or more apart and hardly couple, so they would be paramagnetic at all but the lowest temperatures."]}, "run_times": {"this_property": ["HSE06 single point with band energies (80 atoms, 9 k-points, bands at 6 k-points, spin-polarised): 2.2 min on 32 vCPUs (Intel Xeon).", "r²SCAN+rVV10 single point with independent-particle optics (80 atoms, 50 k-points, 379 bands, k·p interpolation between the k-points, spin-polarised): 3.1 min on 16 vCPUs (Intel Xeon).", "r²SCAN+rVV10 single point with independent-particle optics (80 atoms, 50 k-points, 1 k-point for the optics, 156 empty bands, spin-polarised): 3.9 min on 16 vCPUs (Intel Xeon).", "Together these used 3.1 vCPU-hours."]}}